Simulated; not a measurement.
{"formula": "GaVF4", "space_group": "C2/c", "property": "orbital make-up of the electronic states", "method": {"name": "r²SCAN+U (U = 1 eV on V), with Löwdin's projections of the states", "program": "our DFT code", "known_error": "In our tests on eleven compounds of Cr to Ni, VASP's U, which acts on other orbitals than our DFT code's, gave the d states 1 to 9 points more of the valence edge, in one made the lowest empty state another band's, and moved the d states' centre up by up to 0.4 eV and the anion's p down by up to 0.6 in the five where those were compared, while another choice of orbitals often changes a share by 10 to 60% of itself."}, "notes": ["Our DFT code projects the states on free atoms' orbitals, made orthogonal by Löwdin's method, and our own script averages over energy, so counts and shares are approximate.", "A shell's centre is the mean energy of the middle 80% of its filled states, over all its element's atoms, and its marks are the means around their 10% and 90% points. Its count includes its share of the bonds, so a formally empty shell has one too.", "What a shell has below the lowest energy that is counted, as in the 2s bands of N, O and F, is left out, so its count can be short.", "Energies are from the valence-band top, and states are counted down to −12 eV, or −17 for Ga 4s. A shell may have gaps between its marks, so its centre is a mean and needn't be a level. Weight in a distant band can pull a mark far out, and the centre too.", "The U lowers the filled states of the shell that it acts on and raises the empty ones, so these figures depend on its size.", "The shares of the highest filled and the lowest empty state are means over any states that are degenerate with them. Those within 0.3 eV can differ, since a flatter band nearby can outweigh that state.", "The rest of the states lies in shells that aren't named, such as most elements' outer s, or in no orbital, as between the atoms. Most metals' empty p shells aren't projected on, so their neighbours' counts and shares take in part of that weight.", "The remaining notes are on the crystal's structure and ground state.", "In our tests on five chlorides and bromides, the gap in r²SCAN with a U was up to 1.5 eV too narrow. We have tested no fluoride, whose gap may be several eV too narrow.", "r²SCAN+U can choose the wrong magnetic order, or give one to a crystal that really has none."], "caution": "The crystal's structure or ground state is in some doubt; see the notes after the results.", "values": {"filled_shells": {"Ga 4s": {"electrons_per_atom": 1.8, "centre_eV": -1.87, "lower_mark_eV": -6.7, "upper_mark_eV": -0.3}, "Ga 4p": {"electrons_per_atom": 0.5, "centre_eV": -3.99, "lower_mark_eV": -6.4, "upper_mark_eV": -0.7}, "V 3d": {"electrons_per_atom": 2.9, "centre_eV": -2.43, "lower_mark_eV": -6.5, "upper_mark_eV": -0.2}, "F 2p": {"electrons_per_atom": 5.6, "centre_eV": -5.02, "lower_mark_eV": -6.6, "upper_mark_eV": -3.8}}, "shares_within_0.3_eV_of_the_valence_band_top_percent": {"V 3d": 66, "F 2p": 18, "Ga 4s": 14, "Ga 4p": 1, "the rest": 1}, "shares_within_0.3_eV_of_the_conduction_band_bottom_percent": {"V 3d": 86, "F 2p": 11, "Ga 4p": 2, "Ga 4s": 1, "the rest": 1}, "shares_of_the_highest_filled_state_percent": {"Ga 4s": 77, "F 2p": 18, "Ga 4p": 5, "the rest": 1}, "shares_of_the_lowest_empty_state_percent": {"V 3d": 88, "F 2p": 8, "Ga 4p": 3, "the rest": 1}, "other_spins_edge_below_the_valence_band_top_eV": 0.02, "other_spins_edge_above_the_conduction_band_bottom_eV": 1.31, "top_and_bottom_have_opposite_spins": false}, "structure": {"cell": {"a": 12.701, "b": 4.925, "c": 5.533, "beta": 106.62}, "sites": [["Ga", "4e", 0, 0.2427, 0.25], ["V", "4c", 0.25, 0.25, 0], ["F", "8f", 0.1053, 0.0995, 0.938], ["F", "8f", 0.206, 0.4458, 0.6677]], "relaxed_in": "r²SCAN+U (U = 1 eV on V)", "starting_structure": "a calculated one from the Alexandria database"}, "ground_state": {"method": "r²SCAN+U", "program": "our DFT code", "energy_above_hull_meV_per_atom": 111, "magnetic_order": "ferromagnetic", "kind_of_order_is_decided_in_this_method": false}, "notes_on_the_results": {"notes": ["The remaining notes are on the crystal's structure and ground state.", "The magnetic order is undecided, since the lowest states are too close to rank with confidence.", "The gap depends on the order: in r²SCAN+U and on the same k-points, another state, with opposed spins and no net moment, has a gap that is 0.07 eV wider.", "The electrons with a U may settle in several states, and this is the lowest that a search found in this cell."]}, "run_times": {"this_property": ["Our DFT code, r²SCAN+U single point with density of states (12 atoms, 180 k-points, 1,584-point k-mesh for the density of states, spin-polarised): 56 s on 16 vCPUs (AMD EPYC)."]}}